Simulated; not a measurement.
{"formula": "Mg14NiVO16", "space_group": "P4/mmm", "property": "band gap and magnetic moments under pressure", "method": {"name": "r²SCAN+U (U = 2.4 eV on Ni and 1 eV on V), from cells of slightly less and more volume with the shape and atoms relaxed, at 0 K", "program": "dft", "known_error": "In our tests of r²SCAN on nine mostly stiff crystals without moments, the gap's dE/d ln V was on average 1.0 eV from the measured one and its dE/dP 7 meV per GPa, though a soft crystal's error per GPa can be many times that, and those tests say nothing of a magnet's slopes."}, "notes": ["The remaining notes are on the crystal's structure and ground state.", "In our tests on oxides, the gap in r²SCAN with a U missed measured ones by 0.5 eV on average, and was about as often too wide as too narrow.", "r²SCAN+U can choose the wrong magnetic order, or give one to a crystal that really has none."], "caution": "Some of these results are doubtful; see the notes after them.", "values": {"gap_slope_with_pressure_meV_per_GPa": 3.6, "gap_slope_with_log_volume_eV": -0.62, "least_direct_gap_slope_with_log_volume_eV": null, "log_moment_slope_with_log_volume": 0.06, "hydrostatic_bulk_modulus_GPa": 171}, "structure": {"cell": {"a": 8.422, "c": 4.214}, "sites": [["Mg", "2e", 0, 0.5, 0.5], ["Mg", "4k", 0.2489, 0.2489, 0.5], ["Mg", "4l", 0.2489, 0, 0], ["Mg", "4n", 0.2489, 0.5, 0], ["Ni", "1b", 0, 0, 0.5], ["V", "1d", 0.5, 0.5, 0.5], ["O", "1a", 0, 0, 0], ["O", "1c", 0.5, 0.5, 0], ["O", "2f", 0, 0.5, 0], ["O", "4j", 0.2499, 0.2499, 0], ["O", "4m", 0.2503, 0, 0.5], ["O", "4o", 0.245, 0.5, 0.5]], "relaxed_in": "r²SCAN+U (U = 2.4 eV on Ni and 1 eV on V)", "starting_structure": "a calculated one from the Materials Project"}, "ground_state": {"method": "r²SCAN+U", "program": "dft", "energy_above_hull_meV_per_atom": 32, "band_gap_eV": 1.67, "magnetic_order": "antiferromagnetic"}, "notes_on_the_results": {"notes": ["With 2% less and more volume (steps of 0.02 in ln V), and the shape and atoms relaxed, in the same magnetic order, the pressure changes by +3.55 and −3.27 GPa, which is a bulk modulus of 171 GPa. Each 1% of volume changes a by 0.33% and c by 0.34%.", "The r²SCAN+U gap changes by +14 meV when squeezed and by −11 meV when stretched, so dE/d ln V is −0.62 eV and dE/dP is 3.6 meV per GPa.", "The least direct gap is given no slope, since the cell folds the bands of a smaller one.", "The integral of the spin density's size, which is 0.16 μB per atom, changes by −0.11% when squeezed and by +0.11% when stretched, so d ln m/d ln V is 0.06.", "A slope of under 1 eV in the volume is within the method's error, so even its sign is unsure.", "The remaining notes are on the crystal's structure and ground state.", "The lowest calculated mixture of competing phases rests on the fitted energy of Ni, with which that metal's compounds are usually off by 0.1 eV for each of its atoms, and seldom by over 0.3. Alloys and other metal-rich compounds of Ni are left out in r²SCAN+U, and one of them might lower the mixture."]}, "run_times": {"this_property": ["r²SCAN+U relaxation in a fixed cell, 5 runs (64 atoms, 5×5×5 k-mesh, spin-polarised): from 42 s (2 steps) to 73 s (3 steps) on 16 vCPUs (AMD EPYC), summing to 4.8 min.", "r²SCAN+U single point with band energies, 3 runs (64 atoms, 5×5×5 k-mesh, bands at 26 k-points, spin-polarised): 46 to 97 s each on 16 vCPUs (AMD EPYC), summing to 3.1 min.", "Together these used 2.1 vCPU-hours."]}}